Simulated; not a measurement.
{"formula": "La6Os2PtBr3", "space_group": "C2/m", "property": "relaxed structure and formation energy", "method": {"name": "r²SCAN+rVV10", "program": "our DFT code"}, "notes": ["A learned potential took the relaxation's first steps, and DFT finished it. No distortion of lower symmetry was looked for, except any that an order of spins or orbitals brings, so the crystal may be unstable against one.", "The values with spin–orbit coupling rest on a further run, with no atom moved. All the others leave it out. In our tests on six compounds, our DFT code and VASP differed by 0.01 eV per atom on average in the coupling's effect on the formation energy.", "The hull is built from a list of measured and predicted phases of these elements, in the same method. Most of those were relaxed by a learned potential and then loosely by DFT, which in a few left the potential's cell as it was.", "In our tests the cohesive energies of 22 transition metals missed by 0.4 eV per atom on average, and a compound carries its elements' errors in proportion.", "The states at the Fermi level are averaged over about 0.1 eV.", "A label such as La1 counts that element's sites, in the structure's order.", "Our list of phases has no other structure of this formula, so none was compared."], "structure": {"cell": {"a": 7.234, "b": 12.536, "c": 8.165, "beta": 107.23}, "sites": [["La", "4i", 0.2795, 0, 0.8014], ["La", "8j", 0.239, 0.1728, 0.1985], ["Os", "4g", 0, 0.3334, 0], ["Pt", "2a", 0, 0, 0], ["Br", "2d", 0, 0.5, 0.5], ["Br", "4h", 0, 0.1672, 0.5]], "relaxed_in": "r²SCAN+rVV10", "before_relaxation": {"source": "a calculated one from the Alexandria database", "space_group": "C2/m", "cell": {"a": 7.303, "b": 12.652, "c": 8.259, "beta": 107.11}, "sites": [["La", "4i", 0.2809, 0, 0.8037], ["La", "8j", 0.2384, 0.173, 0.1964], ["Os", "4g", 0, 0.3335, 0], ["Pt", "2a", 0, 0, 0], ["Br", "2d", 0, 0.5, 0.5], ["Br", "4h", 0, 0.1681, 0.5]]}}, "values": {"formation_energy_eV_per_atom": -1.156, "energy_above_hull_meV_per_atom": 0, "cohesive_energy_eV_per_atom": 5.58, "band_gap_eV": 0.0, "states_at_fermi_level_per_eV_per_atom": 0.38, "unenhanced_sommerfeld_coefficient_mJ_per_K2_per_mol_of_atoms": 0.9, "density_g_per_cm3": 7.74, "volume_Å3_per_atom": 29.47, "magnetic_order": "none", "formation_energy_with_spin_orbit_eV_per_atom": -1.132, "band_gap_with_spin_orbit_eV": 0.0, "states_at_fermi_level_with_spin_orbit_per_eV_per_atom": 0.39, "dimensions_of_bonding": 3, "is_polar": false, "nearest_neighbours_Å": {"La–Os": 2.83, "La–Pt": 2.94, "La–Br": 3.3}, "neighbours": {"La1": "2 Os at 2.83 Å, 1 Pt at 2.94 Å, 3 Br (1 at 3.31 and 2 at 3.40 Å) and 1 La at 3.82 Å", "La2": "2 Os at 2.83 Å, 1 Pt at 2.94 Å, 3 Br (1 at 3.30 and 2 at 3.40 Å) and 1 La at 3.82 Å", "Os": "6 La at 2.83 Å [octahedron, angles 85 to 93°]", "Pt": "6 La at 2.94 Å [octahedron, angles 85 to 95°]", "Br1": "6 La (2 at 3.31 and 4 at 3.40 Å) [BrLa₆ octahedron, angles 75 to 105°]", "Br2": "6 La (2 at 3.30 and 4 at 3.40 Å) [BrLa₆ octahedron, angles 75 to 105°]"}, "lowest_mixture_of_other_formulas": [{"formula": "La4OsPtBr2", "space_group": "P2/m", "share_of_atoms": 0.667, "formation_energy_eV_per_atom": -1.25, "structure_is_from": "Alexandria"}, {"formula": "La3OsBr3", "space_group": "I4_132", "share_of_atoms": 0.157, "formation_energy_eV_per_atom": -1.483, "structure_is_by_analogy": true}, {"formula": "La7Os3", "space_group": "Pnma", "share_of_atoms": 0.096, "formation_energy_eV_per_atom": -0.163, "structure_is_by_analogy": true}, {"formula": "La2Os2Br", "space_group": "P6_3/mmc", "share_of_atoms": 0.08, "formation_energy_eV_per_atom": -0.778, "structure_is_by_analogy": true}], "energy_above_that_mixture_meV_per_atom": -12}, "notes_on_the_results": {"notes": ["Through its 3 Br, each La shares edges with 3 La, and corners with 9 La (La–Br–La 75 to 180°). That count leaves out Os and Pt.", "The formation energy is relative to double hcp La, hcp Os, fcc Pt and solid Br₂.", "The relaxed crystal is itself among the listed phases, one from Alexandria.", "No lower state came from starting with parallel spins."], "on_the_method": {"known_error": "On compounds with a large volume per atom in our tests, it missed measured formation enthalpies by 0.06 eV per atom and volumes by 1.7% on average. Its competing phases and elements may have used any of our builds. Put on one zero, their energies agreed within 0.13 meV per atom in nine of ten, but about one magnetic run in fifty ended in another state."}}, "run_times": {"relaxation_and_ground_state": ["The learned potential PET-MAD, first guess at the structure, which DFT may not use (12 atoms): 11 s on 4 vCPUs (AMD EPYC).", "Our DFT code, r²SCAN+rVV10 single point (12 atoms, 30 k-points, spin-polarised): 44 s on 4 vCPUs (Intel Xeon).", "Our DFT code, r²SCAN+rVV10 single point, 4 runs (12 atoms): from 6 s (100 k-points, light settings) to 26 s (294 k-points) on 16 vCPUs (Intel Xeon), summing to 78 s.", "Our DFT code, r²SCAN+rVV10 relaxation (12 atoms, 108 k-points, 5 steps): 21 s on 16 vCPUs (Intel Xeon).", "Our DFT code, r²SCAN+rVV10 single point with band energies (12 atoms, 180 k-points, bands at 215 k-points): 15 s on 16 vCPUs (AMD EPYC).", "Our DFT code, r²SCAN+rVV10 single point with density of states (12 atoms, 4×4×4 k-mesh, 8×8×8 k-mesh for the density of states): 19 s on 16 vCPUs (Intel Xeon).", "Our DFT code, r²SCAN+rVV10+SOC single point with density of states (12 atoms, 4×4×4 k-mesh, 8×8×8 k-mesh for the density of states): 1.8 min on 16 vCPUs (Intel Xeon).", "Together these used 67 vCPU-minutes."]}}